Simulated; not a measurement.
{"formula": "MgCoZn2", "space_group": "I4/mmm", "property": "plasma frequency and Fermi velocity", "method": {"name": "r²SCAN", "program": "The DFT code and BoltzTraP2 26.3.1", "known_error": "In our tests on 28 metals, its plasma frequencies missed the measured ones by 13% in the median and were mostly too high, most of all in the magnets Fe and FeSn, at 1.7 and 2.6 times the measured."}, "notes": ["BoltzTraP2 interpolated the bands from 330 irreducible k-points. The sums over the Fermi surface are at 300 K, without spin–orbit coupling. The plasma frequency is Drude's, unscreened. All electrons are taken to have one mean free path λ, which isn't calculated. Correlations that make electrons heavier are left out.", "These are the figures of the magnetic order that is given, and can change much with that order.", "The remaining notes are on the crystal's structure and ground state.", "r²SCAN puts the magnetic metals Cr, Fe and Co too low in energy beside many of their compounds, so one that has been made can seem unstable, most of all where that element is among its competing phases.", "r²SCAN can give a metal moments that are too large, or that the real one lacks, and can choose the wrong order."], "structure": {"cell": {"a": 3.721, "c": 7.95}, "sites": [["Mg", "2a", 0, 0, 0], ["Co", "2b", 0, 0, 0.5], ["Zn", "4d", 0, 0.5, 0.25]], "relaxed_in": "r²SCAN", "starting_structure": "a calculated one from the Alexandria database"}, "values": {"plasma_frequency_eV": 4.9, "rms_fermi_velocity_1e5_m_per_s": 7.08, "resistivity_times_mean_free_path_1e-16_ohm_m2": 19.3, "lowest_plasma_frequency_eV": 3.72, "highest_plasma_frequency_eV": 5.39, "resistivity_times_mean_free_path_along_best_axis_1e-16_ohm_m2": 17.2, "resistivity_times_mean_free_path_along_worst_axis_1e-16_ohm_m2": 25.7, "spin_polarisation_of_current_percent": 92}, "ground_state": {"method": "r²SCAN", "program": "dft", "energy_above_hull_meV_per_atom": 107, "magnetic_order": "ferromagnetic"}, "notes_on_the_results": {"notes": ["The plasma frequency is 5.39 eV in the ab plane and 3.72 along c, with a root mean square of 4.90.", "The resistivity times λ is 17.2 × 10⁻¹⁶ Ω m² in the ab plane and 25.7 along c, with a harmonic mean of 19.3.", "The mean plasma frequency is 4.80 eV for the majority spin and 1.01 eV for the minority spin, which add in squares. In these sums the two spins have 0.10 and 0.15 states per eV and atom, with root-mean-square velocities of 10.8 and 1.90 × 10⁵ m/s. With one relaxation time, the current's spin polarisation is 92%, in favour of the majority spin."]}, "run_times": {"this_property": ["r²SCAN single point with band energies, 3 runs (4 atoms, 4,800 k-points, spin-polarised): from 8 s (bands at 153 k-points) to 25 s (bands at 330 k-points) on 16 vCPUs (Intel Xeon), summing to 50 s.", "BoltzTraP2, band interpolation and Boltzmann transport, 2 runs (4 atoms, 5 bands): 8 s (153 irreducible k-points) and 8 s (330 irreducible k-points) on 4 vCPUs (AMD EPYC).", "Together these used 14 vCPU-minutes."]}}